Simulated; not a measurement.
{"formula": "Rb2ReI2Br4", "space_group": "I4/m", "property": "band gap", "method": {"name": "HSE06, without phonons or spin–orbit coupling", "program": "dft", "known_error": "In our one test on a magnet of a 4d or 5d metal HSE06's gap was about 2 eV wider than the measured one, and in 44 magnetic insulators of 3d metals it missed by 0.7 eV on average."}, "notes": ["Whether the gap is direct is judged in the zone of the magnetic cell, which is twice as large as the crystal's primitive cell and folds its bands.", "Excitations within a partly filled d shell can absorb light far below this gap.", "Spin–orbit coupling, which is left out, may change this gap.", "The remaining notes are on the crystal's structure and ground state.", "The magnetic orders were compared without spin–orbit coupling, which is strong on Re, and can change which is lowest.", "r²SCAN+rVV10 can choose the wrong magnetic order, or give one to a crystal that really has none."], "structure": {"cell": {"a": 7.528, "c": 10.949}, "sites": [["Rb", "4d", 0, 0.5, 0.25], ["Re", "2a", 0, 0, 0], ["I", "4e", 0, 0, 0.2498], ["Br", "8h", 0.2093, 0.2612, 0]], "relaxed_in": "r²SCAN+rVV10", "starting_structure": "a calculated one, made by putting other elements into a structure from the Materials Project or the Crystallography Open Database and relaxing it with the learned potential PET-OMat"}, "values": {"band_gap_eV": 2.72, "gap_type": "direct", "least_direct_gap_eV": 2.72, "band_gap_with_spin_orbit_eV": null}, "ground_state": {"method": "r²SCAN+rVV10", "program": "dft", "energy_above_hull_meV_per_atom": 9, "band_gap_eV": 1.73, "band_gap_with_spin_orbit_eV": 1.51, "magnetic_order": "antiferromagnetic"}, "notes_on_the_results": {"notes": ["HSE06 with spin–orbit coupling isn't set up here for magnets. The change that the coupling makes in r²SCAN+rVV10 would leave a gap of 2.50 eV, but what it does to this partly filled shell there needn't hold in HSE06."]}, "run_times": {"this_property": ["HSE06 single point with band energies (18 atoms, 18 k-points, bands at 7 k-points, spin-polarised): 84 s on 16 vCPUs (Intel Xeon)."]}}